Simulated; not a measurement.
{"formula": "Sr3SmRhO6", "space_group": "R-3c", "property": "infrared spectrum", "method": {"name": "r²SCAN, from the harmonic vibrations at Γ and the Born charges", "program": "our DFT code", "known_error": "In our tests of r²SCAN on 200 measured infrared and Raman lines of 41 crystals, half of the frequencies were within 1.6% and nine in ten within 7%, soft ones worst, but no intensity was compared with a measurement; none of those tests used our PAW files with 4f in the core."}, "notes": ["By symmetry, the optical modes are 4A1g + 10Eg, seen in Raman spectra alone; 6A2u + 11Eu, seen in infrared spectra alone; and 5A1u + 6A2g, seen in neither.", "Only a few kinds of bond are examined in naming a mode's motion, so it may also stretch others.", "The lines are at their harmonic, transverse frequencies. Stability away from Γ wasn't calculated. Intensities are areas, averaged over directions and for a mole of the formula as it's written. A relative one has the largest as 100, and is null where symmetry forbids the line. Brackets give the direction of the field that is absorbed. Only the main shares of the kinetic energy are given.", "The remaining notes are on the crystal's structure and ground state.", "Sm is calculated as trivalent, with its 4f electrons held in the core, so their moment and levels are left out. Its PAW file is pslibrary's, regenerated with an added f projector that was set by agreement with VASP.", "Sm's empty 4f level may really lie below the conduction band, and narrow the gap.", "The gap in r²SCAN is usually too narrow, unless a real 4f level lies inside it."], "caution": "Some of these results are doubtful; see the notes after them.", "values": {"infrared_active_lines": 17, "strongest_line_cm-1": 472, "its_intensity_km_per_mol": 1797, "total_intensity_km_per_mol": 6611, "highest_polar_longitudinal_frequency_cm-1": 585, "lines": [{"frequency_cm-1": 90, "symmetry": "Eg", "relative_intensity": null, "raman_active": true, "kinetic_energy": "Sm 65%, Sr 26%"}, {"frequency_cm-1": 112, "symmetry": "A2g", "relative_intensity": null, "raman_active": false, "kinetic_energy": "Sr 79%, Sm 20%"}, {"frequency_cm-1": 114, "symmetry": "A2u (∥ c)", "relative_intensity": 0, "raman_active": false, "kinetic_energy": "Sr 80%, Sm 18%"}, {"frequency_cm-1": 117, "symmetry": "Eg", "relative_intensity": null, "raman_active": true, "kinetic_energy": "Sr 94%"}, {"frequency_cm-1": 118, "symmetry": "A1g", "relative_intensity": null, "raman_active": true, "kinetic_energy": "Sr 100%"}, {"frequency_cm-1": 123, "symmetry": "Eu (⊥ c)", "relative_intensity": 0, "raman_active": false, "kinetic_energy": "Sr 97%"}, {"frequency_cm-1": 133, "symmetry": "A2u (∥ c)", "relative_intensity": 3, "raman_active": false, "kinetic_energy": "Sr 70%"}, {"frequency_cm-1": 141, "symmetry": "Eu (⊥ c)", "relative_intensity": 4, "raman_active": false, "kinetic_energy": "Rh 43%, Sr 25%, O 22%"}, {"frequency_cm-1": 142, "symmetry": "A2g", "relative_intensity": null, "raman_active": false, "kinetic_energy": "Sr 73%, Sm 21%"}, {"frequency_cm-1": 152, "symmetry": "Eg", "relative_intensity": null, "raman_active": true, "kinetic_energy": "Sr 94%"}, {"frequency_cm-1": 157, "symmetry": "Eu (⊥ c)", "relative_intensity": 5, "raman_active": false, "kinetic_energy": "Rh 43%, Sm 23%, O 21%"}, {"frequency_cm-1": 165, "symmetry": "A1u", "relative_intensity": null, "raman_active": false, "kinetic_energy": "Sr 97%"}, {"frequency_cm-1": 165, "symmetry": "Eu (⊥ c)", "relative_intensity": 46, "raman_active": false, "kinetic_energy": "Sr 58%, Sm 18%"}, {"frequency_cm-1": 184, "symmetry": "Eu (⊥ c)", "relative_intensity": 12, "raman_active": false, "kinetic_energy": "Sr 63%, Sm 18%"}, {"frequency_cm-1": 187, "symmetry": "A2g", "relative_intensity": null, "raman_active": false, "kinetic_energy": "O 64%, Sm 25%"}, {"frequency_cm-1": 198, "symmetry": "Eg", "relative_intensity": null, "raman_active": true, "kinetic_energy": "Sr 83%"}, {"frequency_cm-1": 211, "symmetry": "A2g", "relative_intensity": null, "raman_active": false, "kinetic_energy": "O 41%, Sr 36%, Sm 22%"}, {"frequency_cm-1": 216, "symmetry": "A1u", "relative_intensity": null, "raman_active": false, "kinetic_energy": "Rh 73%, O 24%"}, {"frequency_cm-1": 218, "symmetry": "A1g", "relative_intensity": null, "raman_active": true, "kinetic_energy": "O 100%"}, {"frequency_cm-1": 223, "symmetry": "A2u (∥ c)", "relative_intensity": 49, "raman_active": false, "kinetic_energy": "Sm 35%, O 30%, Rh 29%"}, {"frequency_cm-1": 244, "symmetry": "A2u (∥ c)", "relative_intensity": 3, "raman_active": false, "kinetic_energy": "O 92%"}, {"frequency_cm-1": 252, "symmetry": "Eg", "relative_intensity": null, "raman_active": true, "kinetic_energy": "O 97%"}, {"frequency_cm-1": 289, "symmetry": "A1u", "relative_intensity": null, "raman_active": false, "kinetic_energy": "O 96%"}, {"frequency_cm-1": 298, "symmetry": "Eu (⊥ c)", "relative_intensity": 4, "raman_active": false, "kinetic_energy": "O 87%"}, {"frequency_cm-1": 311, "symmetry": "Eg", "relative_intensity": null, "raman_active": true, "kinetic_energy": "O 92%"}, {"frequency_cm-1": 332, "symmetry": "Eu (⊥ c)", "relative_intensity": 9, "raman_active": false, "kinetic_energy": "O 85%"}, {"frequency_cm-1": 366, "symmetry": "Eg", "relative_intensity": null, "raman_active": true, "kinetic_energy": "O 94%"}, {"frequency_cm-1": 373, "symmetry": "Eu (⊥ c)", "relative_intensity": 0, "raman_active": false, "kinetic_energy": "O 88%"}, {"frequency_cm-1": 389, "symmetry": "Eg", "relative_intensity": null, "raman_active": true, "kinetic_energy": "O 99%"}, {"frequency_cm-1": 393, "symmetry": "A2g", "relative_intensity": null, "raman_active": false, "kinetic_energy": "O 88%"}, {"frequency_cm-1": 393, "symmetry": "A2u (∥ c)", "relative_intensity": 93, "raman_active": false, "kinetic_energy": "O 73%, Rh 25%"}, {"frequency_cm-1": 406, "symmetry": "Eu (⊥ c)", "relative_intensity": 2, "raman_active": false, "kinetic_energy": "O 97%"}, {"frequency_cm-1": 435, "symmetry": "A2u (∥ c)", "relative_intensity": 10, "raman_active": false, "kinetic_energy": "O 84%", "motion": "stretches Rh–O"}, {"frequency_cm-1": 461, "symmetry": "A1u", "relative_intensity": null, "raman_active": false, "kinetic_energy": "O 79%, Rh 21%", "motion": "stretches Rh–O"}, {"frequency_cm-1": 472, "symmetry": "Eu (⊥ c)", "relative_intensity": 100, "raman_active": false, "kinetic_energy": "O 79%, Rh 19%", "motion": "stretches Rh–O"}, {"frequency_cm-1": 479, "symmetry": "A1g", "relative_intensity": null, "raman_active": true, "kinetic_energy": "O 100%"}, {"frequency_cm-1": 501, "symmetry": "Eg", "relative_intensity": null, "raman_active": true, "kinetic_energy": "O 100%", "motion": "stretches Rh–O"}, {"frequency_cm-1": 518, "symmetry": "Eu (⊥ c)", "relative_intensity": 27, "raman_active": false, "kinetic_energy": "O 87%", "motion": "stretches Rh–O"}, {"frequency_cm-1": 520, "symmetry": "Eg", "relative_intensity": null, "raman_active": true, "kinetic_energy": "O 99%", "motion": "stretches Rh–O"}, {"frequency_cm-1": 532, "symmetry": "A2g", "relative_intensity": null, "raman_active": false, "kinetic_energy": "O 100%", "motion": "stretches Rh–O"}, {"frequency_cm-1": 532, "symmetry": "A1u", "relative_intensity": null, "raman_active": false, "kinetic_energy": "O 100%"}, {"frequency_cm-1": 567, "symmetry": "A1g", "relative_intensity": null, "raman_active": true, "kinetic_energy": "O 100%", "motion": "stretches Rh–O"}]}, "structure": {"cell": {"a": 9.808, "c": 11.466}, "sites": [["Sr", "18e", 0.3698, 0, 0.25], ["Sm", "6a", 0, 0, 0.25], ["Rh", "6b", 0, 0, 0], ["O", "36f", 0.0235, 0.1816, 0.3908]], "relaxed_in": "r²SCAN", "starting_structure": "a calculated one from the Materials Project"}, "ground_state": {"method": "r²SCAN", "program": "our DFT code", "energy_above_hull_meV_per_atom": 0, "magnetic_order_without_4f_moments": "none"}, "notes_on_the_results": {"notes": ["The second strongest line, at 393 cm⁻¹, is 93% as strong as the strongest, so a small error could make them change places.", "The Born charges, as means over directions and each element's atoms, are 2.63 for Sr, 3.73 for Sm, 1.38 for Rh and −2.16 for O. A line's dipole needn't follow from the mean Born charges, since their principal values run from 2.35 to 6.49 for Sm and from −2.90 to −1.49 for O."]}, "run_times": {"this_property": ["Our DFT code, r²SCAN DFPT Γ-point phonons, permittivity and Born charges with their ground state (22 atoms, 54 k-points, 96-point k-mesh for the field's response in a reduced basis): 12 min on 16 vCPUs (Intel Xeon)."]}}